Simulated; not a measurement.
{"formula": "TlBaVO4", "space_group": "Pnma", "property": "surface energy and band edges", "of": {"face": "(1 0 1)", "termination": "2 O, with Tl at 0.25 Å beneath it as cut"}, "method": {"name": "r²SCAN on a slab, with HSE06 for the band edges that are marked so", "program": "dft", "known_error": "In our tests on ten faces, ionisation energies were on average 0.4 eV off in HSE06 and 0.8 in r²SCAN, and up to 1.1 and 1.7 too low (MgO), and seven faces' affinities 0.3 and 0.4 eV off on average, and up to 0.9 and 1.2; the surface energy is untested."}, "notes": ["The band edges are the crystal's own, and leave out the face's states in the gap.", "The cut breaks 7.8 Ba–O (2.73 to 2.82 Å) bonds per nm², for the two new faces together.", "The slab is bare and stoichiometric. A learned potential (PET-OMat) chose its cut and starting positions, from which r²SCAN relaxed it, with its middle held. A reconstruction may have been missed.", "The remaining notes are on the crystal's structure and ground state.", "In our tests on thirteen oxides of pentavalent V, the gap in r²SCAN was from 13% narrower than the measured one to 30% wider, and more often wider.", "With spin–orbit coupling a gap in r²SCAN is usually too narrow, so it needn't be nearer the real one than the gap without."], "structure": {"cell": {"a": 7.926, "b": 5.897, "c": 10.452}, "sites": [["Tl", "4c", 0.171, 0.25, 0.0723], ["Ba", "4c", 0.496, 0.25, 0.7961], ["V", "4c", 0.2201, 0.25, 0.4201], ["O", "4c", 0.0049, 0.25, 0.4269], ["O", "4c", 0.2928, 0.25, 0.5751], ["O", "8d", 0.2143, 0.5073, 0.8448]], "relaxed_in": "r²SCAN", "starting_structure": "a measured one from the Crystallography Open Database", "slab": {"atoms": 84, "thickness_A": 18.9, "surface_cell": {"a": 5.9, "b": 13.12, "gamma": 90.0}}}, "values": {"surface_energy_J_per_m2": 0.35, "ionisation_energy_eV": 6.04, "electron_affinity_eV": 2.21, "ionisation_energy_hse06_eV": 6.46, "electron_affinity_hse06_eV": 1.77, "gap_at_face_eV": 3.72, "empty_surface_states_below_conduction_bottom_eV": 0.11, "tensile_surface_stress_averaged_over_directions_N_per_m": 0.5, "outer_atoms_move_out_from_slab_middle_A": {"O": -0.09}}, "ground_state": {"method": "r²SCAN", "program": "dft", "energy_above_hull_meV_per_atom": 0, "magnetic_order": "none"}, "notes_on_the_results": {"notes": ["The values leave out spin–orbit coupling, which takes the crystal's gap from 3.83 to 3.72 eV, and can move both band edges."]}, "run_times": {"this_property": ["The learned potential PET-OMat, first guess at the structure, which DFT may not use (28 atoms): 9 s on 4 vCPUs (Intel Xeon).", "The learned potential PET-OMat, screening and relaxations of candidate slabs, 3 runs (at most 128 atoms): from 96 s (1 face) to 11 min (13 faces) on 16 vCPUs, summing to 17 min.", "r²SCAN relaxation in a fixed cell, 6 runs (cell with vacuum): from 18 s (28 atoms, 9 k-points, 7 steps) to 2.4 min (56 atoms, 6 k-points, 13 steps) on 16 vCPUs, summing to 7.0 min.", "r²SCAN single point, 6 runs (cell with vacuum): from 14 s (56 atoms, 8 k-points) to 67 s (84 atoms, 8 k-points) on 16 vCPUs, summing to 4.0 min.", "r²SCAN single point, 6 runs: from 15 s (28 atoms, 36 k-points) to 37 s (56 atoms, 3 k-points, cell with vacuum) on 4 vCPUs, summing to 3.0 min.", "r²SCAN single point with band energies, 3 runs (cell with vacuum): from 35 s (56 atoms, 12 k-points, bands at 22 k-points) to 2.1 min (84 atoms, 8 k-points, bands at 18 k-points) on 16 vCPUs, summing to 4.8 min.", "r²SCAN single point with band energies (28 atoms, 18 k-points, bands at 1 k-point): 18 s on 4 vCPUs (Intel Xeon).", "HSE06 single point with band energies (28 atoms, 18 k-points, bands at 4 k-points): 64 s on 16 vCPUs (Intel Xeon).", "HSE06 single point, 3 runs (cell with vacuum): from 44 s (28 atoms, 6 k-points) to 2.1 min (56 atoms, 6 k-points) on 16 vCPUs (Intel Xeon), summing to 4.2 min.", "Together these used 10 vCPU-hours.", "These runs were for 3 cuts of its faces together."]}}